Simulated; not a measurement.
{"formula": "Gd2TeS2", "space_group": "P-3m1", "property": "effective masses", "method": {"name": "r²SCAN+rVV10 without spin–orbit coupling or phonons, as the bare bands' conductivity masses, averaged over each edge's carriers at 300 K", "program": "The DFT code and BoltzTraP2 26.3.1", "known_error": "We have no test on magnets, whose masses depend strongly on the functional."}, "notes": ["A carrier's mass is the harmonic mean over directions.", "The distance to the next band is the least at one k-point, among the states within 0.1 eV of the edge.", "The masses are averaged over magnetic domains.", "Spin–orbit coupling on its heavy atoms can change the masses markedly.", "The moments are held in their order, which a real crystal may have lost at 300 K. Another order, even of nearly the same energy, can halve or double a heavy mass.", "The remaining notes are on the crystal's structure and ground state.", "The gap in r²SCAN+rVV10 is typically 20 to 30% too narrow, by our tests.", "With spin–orbit coupling a gap in r²SCAN+rVV10 is usually too narrow, so it needn't be nearer the real one than the gap without.", "r²SCAN+rVV10 can choose the wrong magnetic order, or give one to a crystal that really has none."], "structure": {"cell": {"a": 4.51, "c": 7.633}, "sites": [["Gd", "2d", "1/3", "2/3", 0.2673], ["Te", "1a", 0, 0, 0], ["S", "2d", "1/3", "2/3", 0.6347]], "relaxed_in": "r²SCAN+rVV10", "starting_structure": "a calculated one from the Open Quantum Materials Database"}, "values": {"electron_mass_mₑ": 1.6, "electron_masses_by_direction_mₑ": {"in the ab plane": 1.6, "along c": 1.6}, "electron_density_of_states_mass_mₑ": 2.0, "effective_density_of_conduction_states_at_300_K_per_cm3": 7.2e+19, "distance_to_the_next_conduction_band_of_its_spin_eV": 0.04, "hole_mass_mₑ": 0.55, "hole_masses_by_direction_mₑ": {"in the ab plane": 0.62, "along c": 0.44}, "hole_density_of_states_mass_mₑ": 0.5, "effective_density_of_valence_states_at_300_K_per_cm3": 9e+18, "distance_to_the_next_valence_band_of_its_spin_eV": 0.25}, "ground_state": {"method": "r²SCAN+rVV10", "program": "dft", "energy_above_hull_meV_per_atom": 2, "magnetic_order": "antiferromagnetic"}, "notes_on_the_results": {"notes": ["The magnetic cell is twice as large as the crystal's primitive cell. That folds the bands, so the next band can be the same one, brought from another wavevector."]}, "run_times": {"this_property": ["r²SCAN+rVV10 single point with band energies, 7 runs (10 atoms, 160 k-points, spin-polarised): from 10 s (bands at 1 k-point) to 37 s (bands at 320 k-points) on 16 vCPUs (AMD EPYC), summing to 2.5 min.", "BoltzTraP2, band interpolation and Boltzmann transport (10 atoms, 32 bands, 640 irreducible k-points): 39 s on 4 vCPUs (Intel Xeon).", "Together these used 42 vCPU-minutes."]}}